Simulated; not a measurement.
{"formula": "Li2U3V2O15", "space_group": "I4_1/amd", "property": "refractive index and optical absorption", "method": {"name": "r²SCAN by independent particles, moved to HSE06's gap, without excitons, local fields, phonons or spin–orbit coupling", "program": "dft", "known_error": "In our tests on 54 crystals with direct gaps over 1.2 eV, it missed the refractive index measured below the gap by 3% on average, while Abbe numbers were about a quarter too high, and absorption near the edge was often only half the measured."}, "notes": ["With an empty 5f shell, the real absorption can begin far under HSE06's gap. UO₃'s begins about 1 eV under it (Wei et al., Chem. Sci. 16, 6744, 2025), and uranyl salts absorb from 2.5 eV (Skrodzki et al., Sci. Rep. 8, 11629, 2018), though our HSE06 gives UO₂F₂ a gap of 5.0 eV. If p, d or f levels of uranium form a band edge, spin–orbit coupling mixes them, which can brighten a weak or forbidden transition, though not one that parity forbids. r²SCAN misplaces the f levels of uranium, so the transitions from or to them are unreliable.", "The onsets share the error of HSE06's gap.", "Coordinates of k are in the reciprocal axes of the conventional cell.", "The remaining notes are on the crystal's structure and ground state.", "Where empty 5f levels set the gap, that in r²SCAN can be far narrower than a hybrid functional's, and we haven't tested it against measurement.", "With spin–orbit coupling a gap in r²SCAN is usually too narrow, so it needn't be nearer the real one than the gap without."], "caution": "Some of these results are doubtful; see the notes after them.", "values": {"refractive_index_at_long_wavelengths": 1.94, "electronic_permittivity": 3.78, "refractive_index_at_589_nm": 2.0, "refractive_index_at_589_nm_by_polarisation": {"across c": 1.96, "along c": 2.06}, "birefringence_at_long_wavelengths": 0.086, "birefringence_at_589_nm": 0.098, "abbe_number": 24, "onset_of_direct_absorption_at_1_per_μm_eV": 4.4, "onset_above_band_gap_eV": 0.13, "onset_of_direct_absorption_at_10_per_μm_eV": 4.47, "direct_absorption_at_589_nm_per_μm": 0, "efficiency_of_an_ideal_solar_cell_0.5_μm_thick_by_direct_absorption_percent": 0.0}, "structure": {"origin_choice": 2, "cell": {"a": 7.36, "c": 24.672}, "sites": [["Li", "8e", 0, 0.25, 0.0307], ["U", "4a", 0, 0.75, 0.125], ["U", "8e", 0, 0.25, 0.2895], ["V", "8e", 0, 0.25, 0.1568], ["O", "4b", 0, 0.25, 0.375], ["O", "8e", 0, 0.25, 0.8017], ["O", "16h", 0, 0.0049, 0.2875], ["O", "16h", 0, 0.059, 0.1178], ["O", "16h", 0, 0.0737, 0.548]], "relaxed_in": "r²SCAN", "starting_structure": "a calculated one from the Materials Project"}, "ground_state": {"method": "r²SCAN", "program": "dft", "energy_above_hull_meV_per_atom": 0, "magnetic_order": "none"}, "notes_on_the_results": {"notes": ["Every transition is moved up by 1.60 eV, which makes the least direct gap 4.32 eV, as in HSE06. The band gap in HSE06 is 4.27 eV, and without phonons nothing is absorbed between the two.", "The transition across r²SCAN's least direct gap, at a point near k = (0.42, 0.42, 0.7), is forbidden or nearly so: its Kane energy 2|p|²/m is under 0.01 eV. The first transition at that point whose mean Kane energy is 1 eV or more lies 2.45 eV higher.", "Up to 11 eV, the mean ε₂, smoothed by 0.1 eV, has peaks of 4.3 at 5.2 eV, 3.5 at 7.5 eV, 4.7 at 8.6 eV and 3.3 at 9.6 eV.", "Spin–orbit coupling, which is left out, narrows the least direct gap by 0.36 eV, and may move the onsets by as much.", "A uranyl group also absorbs light from about 2.5 eV (Skrodzki et al., 2018, Sci. Rep. 8, 11629), by an excitation within the group, which a band gap leaves out.", "The remaining notes are on the crystal's structure and ground state.", "The ground state's band edges weren't searched for again with spin–orbit coupling, so its gap with that may be too wide."]}, "run_times": {"this_property": ["HSE06 single point with band energies (44 atoms, 3×3×3 k-mesh, bands at 5 k-points): 5.8 min on 32 vCPUs (AMD EPYC).", "r²SCAN single point with independent-particle optics (44 atoms, 32 k-points, 395 bands, k·p interpolation between the k-points): 4.1 min on 4 vCPUs (AMD EPYC).", "r²SCAN single point with independent-particle optics (44 atoms, 32 k-points, 1 k-point for the optics, 163 empty bands): 1.7 min on 4 vCPUs (AMD EPYC).", "Together these used 3.5 vCPU-hours."]}}